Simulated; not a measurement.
{"formula": "Cs5AsS4Cl2", "space_group": "Amm2", "property": "refractive index and optical absorption", "method": {"name": "r²SCAN+rVV10 by independent particles, moved to HSE06's gap, without excitons, local fields, phonons or spin–orbit coupling", "program": "dft", "known_error": "In our tests on 54 crystals with direct gaps over 1.2 eV, it missed the refractive index measured below the gap by 3% on average, while Abbe numbers were about a quarter too high, and absorption near the edge was often only half the measured."}, "notes": ["The onsets share the error of HSE06's gap. In our tests on 150 semiconductors to which it gave 1 to 4 eV, HSE06 missed the measured gap by 0.3 eV on average, and was up to about 1 eV too narrow in ionic ones.", "Coordinates of k are in the reciprocal axes of the conventional cell.", "The remaining notes are on the crystal's structure and ground state.", "The gap in r²SCAN+rVV10 is typically 20 to 30% too narrow, by our tests."], "caution": "Some of these results are doubtful; see the notes after them.", "structure": {"cell": {"a": 10.252, "b": 11.155, "c": 8.099}, "sites": [["Cs", "2a", 0, 0, 0], ["Cs", "8f", 0.2628, 0.186, 0.4926], ["As", "2b", 0.5, 0, 0.9637], ["S", "4c", 0.3258, 0, 0.1183], ["S", "4e", 0.5, 0.1556, 0.803], ["Cl", "4d", 0, 0.2434, 0.7434]], "relaxed_in": "r²SCAN+rVV10", "starting_structure": "a calculated one, made by putting other elements into a structure from the Materials Project or the Crystallography Open Database and relaxing it with the learned potential PET-OMat"}, "values": {"refractive_index_at_long_wavelengths": 1.78, "electronic_permittivity": 3.17, "refractive_index_at_589_nm": 1.82, "refractive_index_at_589_nm_by_polarisation": {"along a": 1.83, "along b": 1.82, "along c": 1.82}, "birefringence_at_long_wavelengths": 0.014, "birefringence_at_589_nm": 0.015, "abbe_number": 24, "onset_of_direct_absorption_at_1_per_μm_eV": 3.78, "onset_above_band_gap_eV": 0.37, "onset_of_direct_absorption_at_10_per_μm_eV": 4.25, "direct_absorption_at_589_nm_per_μm": 0, "efficiency_of_an_ideal_solar_cell_0.5_μm_thick_by_direct_absorption_percent": 0.5}, "ground_state": {"method": "r²SCAN+rVV10", "program": "dft", "energy_above_hull_meV_per_atom": 80, "magnetic_order": "none"}, "notes_on_the_results": {"notes": ["Every transition is moved up by 0.84 eV, which makes the least direct gap 3.41 eV, as in HSE06. That is also its band gap.", "The transition across r²SCAN+rVV10's least direct gap, at the zone-boundary point k = (0, 1, 0), is weak: its Kane energy 2|p|²/m is 0.03 eV, as a mean over polarisations (0.00 along a, 0.07 along b and 0.00 along c). That is summed over the 2 transitions within about 0.03 eV of the lowest. The first transition at that point whose mean Kane energy is 1 eV or more lies 2.33 eV higher.", "Direct absorption that is under 1 per μm, but can still matter in a thick piece, begins at the least direct gap of 3.41 eV.", "Some polarisation reaches 1 per μm at 3.73 eV, but from 3.92 to 4.13 eV none does, and only at 4.24 eV do they all. By axis, it is first reached at 3.73 eV along a, 4.14 eV along b and 4.24 eV along c. In between, the strongest absorption falls back to 0.03 per μm, at 4.10 eV.", "Up to 10 eV, the mean ε₂, smoothed by 0.1 eV, has peaks of 1.1 at 4.4 eV, 3.7 at 6.3 eV, 4.6 at 7.5 eV and 3.7 at 9.0 eV.", "A weaker band lies below the main absorption, and the onset at 1 per μm may be either's."]}, "run_times": {"this_property": ["HSE06 single point with band energies (12 atoms, 24 k-points, bands at 3 k-points): 16 s on 16 vCPUs (AMD EPYC).", "r²SCAN+rVV10 single point with independent-particle optics (12 atoms, 48 k-points, 127 bands, k·p interpolation between the k-points): 2.0 min on 4 vCPUs (Intel Xeon).", "r²SCAN+rVV10 single point with independent-particle optics (12 atoms, 48 k-points, 1 k-point for the optics, 31 empty bands): 71 s on 4 vCPUs (Intel Xeon).", "Together these used 17 vCPU-minutes."]}}